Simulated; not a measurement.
{"formula": "GdPt", "space_group": "Pnma", "property": "relaxed structure and formation energy", "method": {"name": "r²SCAN", "program": "our DFT code", "known_error": "On alloys and other crystals with few anions or none in our tests, it missed measured formation enthalpies by 0.05 eV per atom and volumes by 1.5% on average. Its competing phases and elements may have used one too. Put on one zero, their energies agreed within 0.13 meV per atom in nine of ten, but about one magnetic run in fifty ended in another state."}, "notes": ["A learned potential took the relaxation's first steps, and DFT finished it. No distortion of lower symmetry was looked for, except any that an order of spins or orbitals brings, so the crystal may be unstable against one.", "The values with spin–orbit coupling rest on a further run, with no atom moved and the spins started along c. All the others leave it out. In our tests on six compounds, our DFT code and VASP differed by 0.01 eV per atom on average in the coupling's effect on the formation energy.", "The hull is built from a list of measured and predicted phases of these elements, in the same method. Most of those were relaxed by a learned potential and then loosely by DFT, which in a few left the potential's cell as it was.", "In our tests the cohesive energies of 22 transition metals missed by 0.4 eV per atom on average, and a compound carries its elements' errors in proportion.", "The states at the Fermi level are averaged over about 0.1 eV.", "The formation energy is relative to ferromagnetic hcp Gd and fcc Pt.", "r²SCAN can choose the wrong magnetic order in a metal."], "values": {"formation_energy_eV_per_atom": -1.279, "energy_above_hull_meV_per_atom": 0, "cohesive_energy_eV_per_atom": 6.13, "band_gap_eV": 0.0, "states_at_fermi_level_per_eV_per_atom": 0.53, "unenhanced_sommerfeld_coefficient_mJ_per_K2_per_mol_of_atoms": 1.25, "density_g_per_cm3": 12.94, "volume_Å3_per_atom": 22.61, "magnetic_order": "ferromagnetic", "kind_of_order_is_decided_in_this_method": true, "net_moment_μB_per_formula_unit": 7.29, "formation_energy_with_spin_orbit_eV_per_atom": -1.246, "band_gap_with_spin_orbit_eV": 0.0, "states_at_fermi_level_with_spin_orbit_per_eV_per_atom": 0.53, "dimensions_of_bonding": 3, "is_polar": false, "nearest_neighbours_Å": {"Gd–Pt": 2.9}, "neighbours": {"Gd": "7 Pt at 2.90 to 3.08 Å and 8 Gd (4 at 3.72 and 4 at 3.79 Å)", "Pt": "7 Gd at 2.90 to 3.08 Å and 2 Pt at 2.91 Å"}, "lowest_mixture_of_other_formulas": [{"formula": "Gd5Pt4", "space_group": "Pnma", "share_of_atoms": 0.562, "formation_energy_eV_per_atom": -1.15, "structure_is_by_analogy": true}, {"formula": "Gd3Pt4", "space_group": "R-3", "share_of_atoms": 0.438, "formation_energy_eV_per_atom": -1.231, "structure_is_by_analogy": true}], "energy_above_that_mixture_meV_per_atom": -94}, "measured": ["Measured at an unlisted temperature: a = 7.164 Å, b = 4.458 Å and c = 5.574 Å (Acta Crystallographica 14, 946, 1961; COD 2310168). The relaxed volume is 1.6% larger. In the measured cell, the relaxed fractional coordinates put every atom within 0.04 Å of its measured place.", "The measured enthalpy of formation is −1.133 ± 0.029 eV per atom, by direct synthesis calorimetry, taken here to be of the form with space group Pnma (Guo and Kleppa, Journal of Alloys and Compounds, 1995).", "The measured magnetic order is ferromagnetic, at 2 K, by magnetisation and heat capacity, on a composite that is mostly GdPtIn (de Freitas et al., ACS Omega, 2025).", "The measured net moment is 6.7 μB per formula unit, at 4.2 K, from the spontaneous magnetisation (from the paper “Magnetic properties and structures and equiatomic rare earth-platinum compounds RPt (R = Gd, Tb, Dy, Ho, Er, Tm)”).", "The measured Curie temperature is 66 K (quoted by de Freitas et al., ACS Omega, 2025).", "A measured enthalpy of formation is usually for about 298 K, and from the elements in their standard states. It includes zero-point motion and the heat that the compound and its elements take up from 0 K, which a calculated formation energy leaves out.", "A real order can be non-collinear, or repeat over a longer distance than any of the few arrangements that are calculated.", "A measured moment includes the orbital part, which a calculation without spin–orbit coupling leaves out.", "Measured: formation enthalpy -218.6 kJ/mol (powder, direct synthesis calorimetry).", "Measured: formation enthalpy -1.133 eV/atom (powder, direct synthesis calorimetry).", "Measured: net moment 3.35 μB/atom (at 4.2 K, from the spontaneous magnetisation).", "Measured: saturation moment per atom 3.35 μB (polycrystal, 4.2 K, spontaneous magnetization).", "Measured: volume 22.25 Å³/atom (diffraction)."], "structure": {"cell": {"a": 7.174, "b": 4.492, "c": 5.612}, "sites": [["Gd", "4c", 0.1824, 0.25, 0.1408], ["Pt", "4c", 0.0442, 0.25, 0.6548]], "relaxed_in": "r²SCAN", "before_relaxation": {"source": "a measured one from the Crystallography Open Database", "space_group": "Pnma", "cell": {"a": 7.164, "b": 4.458, "c": 5.574}, "sites": [["Gd", "4c", 0.185, 0.25, 0.144], ["Pt", "4c", 0.04, 0.25, 0.653]]}}, "notes_on_the_results": {"notes": ["Another structure of this formula, one built by analogy with a form of GdPd, in space group Cmcm, lies 2 meV per atom above the crystal, which counts as a tie, and has nearly the same volume.", "The relaxed crystal is itself among the listed phases, one from the Materials Project, and the Materials Project or the COD lists a sample in its space group."]}, "run_times": {"relaxation_and_ground_state": ["Our DFT code, r²SCAN single point, 7 runs (8 atoms, spin-polarised): from 14 s (48 k-points) to 39 s (240 k-points, light settings) on 4 vCPUs (AMD EPYC), summing to 3.2 min.", "Our DFT code, r²SCAN single point, 14 runs (spin-polarised): from 10 s (8 atoms, 240 k-points, light settings) to 58 s (32 atoms, 72 k-points, light settings) on 16 vCPUs (AMD EPYC), summing to 6.2 min.", "Our DFT code, r²SCAN relaxation, 3 runs (8 atoms, spin-polarised): from 16 s (200 k-points, 5 steps) to 50 s (480 k-points, 4 steps) on 16 vCPUs (AMD EPYC), summing to 1.7 min.", "Our DFT code, r²SCAN single point with band energies (8 atoms, 480 k-points, bands at 230 k-points, spin-polarised): 26 s on 16 vCPUs (AMD EPYC).", "Our DFT code, r²SCAN single point with density of states (8 atoms, 96 k-points, 768-point k-mesh for the density of states, spin-polarised): 18 s on 16 vCPUs (AMD EPYC).", "Our DFT code, r²SCAN+SOC single point with density of states (8 atoms, 96 k-points, 768-point k-mesh for the density of states): 4.3 min on 16 vCPUs (AMD EPYC).", "Together these used 3.7 vCPU-hours."]}}